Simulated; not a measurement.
{"formula": "ScVO4", "space_group": "I4_1/a", "property": "point defect", "of": {"defect": "Mg on Sc's site"}, "method": {"name": "r²SCAN supercell at one k-point, searched from several starting structures in PBEsol, relaxed in VASP, given its energies by single points in our DFT code, corrected for its size, and set against HSE06's band edges", "program": "VASP 6.6.1 for the supercells' structures, with our DFT code for their energies, our DFT code for the band edges and the permittivity, and pydefect 0.10.1 for the correction", "known_error": "Twenty-four acceptors' levels were 0.26 eV from measured ones on average, and mostly too deep; formation energies were 0.5 eV off for Schottky and Frenkel pairs, nearly all in halides, and a like calculation of neutral oxygen vacancies was 0.8 eV off. All those tests but the oxygen vacancies' had VASP's energies for the supercells, and not our DFT code's. The cells weren't relaxed again in our DFT code, which would usually change the energies only slightly."}, "notes": ["Charges from +3 to −1 were calculated, in a supercell of 96 atoms whose images lie 9.7 Å apart. There, at one mean-value k-point, away from Γ, VASP relaxed 13 defect structures with PBEsol, and then, with r²SCAN, the best at each charge that the defect held. A relaxation stops, often at its first step in the second functional, once it is predicted to gain under 4 meV more in the first or 8 meV in the second, and that gain is counted. One that runs out of steps may have up to 50 meV left. The size correction (after Kumagai and Oba) uses a static permittivity of 16 to 25 by axis.", "This Mg has no valence electron left to give once the defect's charge is −1, so at +1 the further holes are on the host's atoms, some of which may have formed a new bond. Only the nearest neighbours are listed, so longer bonds may be left out. In such a compound of V, HSE06's gap may be too wide as well as too narrow, and the levels' depths err with it. The edges' error also passes into the formation energies of charged states, and of those with a shallow or localised carrier.", "The remaining notes are on the crystal's structure and ground state.", "In our tests on thirteen oxides of pentavalent V, the gap in r²SCAN was from 13% narrower than the measured one to 30% wider, and more often wider."], "structure": {"origin_choice": 2, "cell": {"a": 4.851, "c": 10.621}, "sites": [["Sc", "4a", 0, 0.25, 0.125], ["V", "4b", 0, 0.25, 0.625], ["O", "16f", 0.1617, 0.0111, 0.2928]], "relaxed_in": "r²SCAN", "starting_structure": "a calculated one from the Open Quantum Materials Database"}, "values": {"host_band_gap_eV": 3.98, "stable_charges": [1, -1], "transition_levels": [{"charges": "+1/-1", "above_valence_band_eV": 0.91, "below_conduction_band_eV": 3.07}], "formation_energy_with_fermi_level_at_valence_band_top_eV": {"+1": null, "-1": 3.03}, "formation_energy_with_fermi_level_in_mid_gap_eV": 1.04, "growth_for_these_energies": {"favours_the_defect": "most", "chemical_potentials_from_elements_at_0_K_eV": {"Mg": -5.2, "Sc": -8.04}, "in_equilibrium_with": ["O₂ gas at 1000 K and 1 bar", "solid Mg₂V₂O₇ from the Materials Project"]}}, "ground_state": {"method": "r²SCAN", "program": "our DFT code", "energy_above_hull_meV_per_atom": 24, "magnetic_order": "none"}, "notes_on_the_results": {"notes": ["Aligned by the mean electrostatic potential, HSE06's valence-band top lies 0.66 eV below r²SCAN's, and its conduction-band bottom 0.58 eV above r²SCAN's, whose gap is 2.74 eV with the supercell's settings. Unless it is said below, a deep level stays put while those edges move, so its depth changes by that edge's shift.", "The formation energies and levels are from single points in our DFT code with r²SCAN, at the same k-point, on the structures that VASP relaxed: the perfect cell's and the defect's at charges of +2, +1, 0 and −1, and also as the trapped hole distorts it. The elements' energies are our DFT code's too, as the chemical potentials are. The structures, the spins, the orbitals that decide which states count and the relaxation that follows a capture are VASP's. So are r²SCAN's own gap and band edges above.", "The level (+1/−1) takes more than one electron at once (negative U), and there the charge 0 lies 0.40 eV higher with its hole self-trapped (and its self-interaction taken out).", "At a charge of −1, it has 8 O at 2.21 to 2.30 Å, where Sc had 8 O at 2.19 to 2.27 Å. At a charge of +1, it has 8 O at 2.09 to 2.51 Å, where Sc had 8 O at 2.19 to 2.27 Å, and lies 0.3 Å off the site, and one O atom has moved 0.9 Å off its site.", "The following capture's numbers are only for information, and aren't settled, since one of its two states is never stable. At a charge of 0 the defect can capture an electron from the conduction-band bottom, which frees 3.47 eV. The atoms then move, by 2.2 amu^½ Å in mass-weighted distance, and give 0.83 eV to phonons, so the emission peaks at 2.63 eV. Of that relaxation, 0.23 eV is the correction for the cell's size, mostly for the ions' polarisation beyond it. The motion and its forces are only those within the cell. By the forces that set off that motion, the phonons' mean energy is 70 meV, and so the Huang–Rhys factor is 12. That makes the band 0.57 eV wide at half its height in the cold, and 0.61 eV at 300 K. The two states' parabolas cross 2.1 eV up, which is the classical barrier to capture without light. Any error in HSE06's gap passes into these energies. This capture is at the level (0/−1), 0.51 eV above the valence-band top and 3.47 eV below the conduction-band bottom. That isn't among the levels above, since the state at a charge of 0 misses being stable by 0.40 eV where it comes nearest. In that state the hole traps itself. 54% of its orbital is on one O, with 11% on another O nearby. The first O's 2 bonds to V, of 1.71 to 2.71 Å, change by between −0.01 and +0.13 Å, its bond to Mg, of 2.21 Å, shortens by 0.03 Å, and its bond to Sc, of 2.24 Å, lengthens by 0.04 Å.", "With the Fermi level at the valence-band top, the formation energy is 2.52 eV at a charge of 0. By these runs that charge is never stable.", "O₂ is taken as no richer than at 1000 K and 1 bar, and all else is at 0 K. With the Fermi level less than 0.95 eV below the conduction-band bottom its energy is below zero, so it would form until it had pushed the Fermi level back.", "With two or more holes, this defect may have a lower structure than the search found, since two O atoms can then bond, and not every pair was tried. So the values that this is likeliest to change aren't given, and the others are for the structures that were found.", "The remaining notes are on the crystal's structure and ground state.", "The crystal lies 24 meV per atom above another structure of this formula, a measured one (COD 4501809) in space group I4_1/amd."]}, "run_times": {"this_property": ["Our DFT code, r²SCAN single point, 7 runs: from 4 s (12 atoms, 75 k-points) to 4.6 min (96 atoms, 1 k-point, charged cell) on 4 vCPUs, summing to 12 min.", "Our DFT code, HSE06 single point with band energies (12 atoms, 75 k-points, bands at 1 k-point): 24 s on 16 vCPUs (AMD EPYC).", "Our DFT code, r²SCAN single point with band energies, 2 runs (12 atoms, 147 k-points): 5 s (bands at 18 k-points) and 6 s (bands at 4 k-points) on 4 vCPUs.", "Our DFT code, r²SCAN DFPT Γ-point phonons, permittivity and Born charges with their ground state (12 atoms, 128 k-points, further k-points of its own for the field's response): 15 s on 16 vCPUs (AMD EPYC).", "pydefect, finite-size charge corrections, 21 runs: 2 to 7 s each on 4 vCPUs (AMD EPYC), summing to 73 s.", "Its runs, timed or not, include those on the perfect crystal, and any on an element, but not those behind its hull of competing phases."]}}